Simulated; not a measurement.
{"formula": "Bi2Te2S", "space_group": "R3m", "property": "refractive index and optical absorption", "method": {"name": "r²SCAN+rVV10 by independent particles, moved to HSE06's gap, without excitons, local fields, phonons or spin–orbit coupling", "program": "dft", "known_error": "In our test on PbTe, whose gap spin–orbit coupling nearly closes, this method falsely made it a solar cell of 28% efficiency."}, "notes": ["Local fields would lower the index and the absorption most for light polarised perpendicular to its layers. In our tests on four layered semiconductors, that index less the one within the layers was 0.2 to 0.6 too high, so a large birefringence may be half the real one, and a small one many times too small or of the wrong sign. If p, d or f levels of Bi and Te form a band edge, spin–orbit coupling mixes them, which can brighten a weak or forbidden transition, though not one that parity forbids.", "The onsets share the error of HSE06's gap. In our tests on 56 compounds of Tl, Pb or Bi, HSE06 without spin–orbit coupling missed the measured gap by 0.5 eV on average, and was usually too wide.", "The remaining notes are on the crystal's structure and ground state.", "Without spin–orbit coupling, the gap in r²SCAN+rVV10 of a compound of Pb, Bi or Po can be far wider than the real one, as it is in PbTe and Bi₂Te₃.", "With spin–orbit coupling a gap in r²SCAN+rVV10 is usually too narrow, so it needn't be nearer the real one than the gap without."], "caution": "Some of these results are doubtful; see the notes after them.", "values": {"refractive_index_at_long_wavelengths": 4.51, "electronic_permittivity": 20.3, "refractive_index_at_589_nm": 6.46, "refractive_index_at_589_nm_by_polarisation": {"across c": 6.68, "along c": 6.06}, "birefringence_at_long_wavelengths": 0.256, "birefringence_at_589_nm": 0.625, "abbe_number": null, "onset_of_direct_absorption_at_1_per_μm_eV": 1.35, "onset_above_band_gap_eV": 0.1, "onset_of_direct_absorption_at_10_per_μm_eV": 1.71, "direct_absorption_at_589_nm_per_μm": 54, "efficiency_of_an_ideal_solar_cell_0.5_μm_thick_by_direct_absorption_percent": 30.2}, "structure": {"cell": {"a": 4.272, "c": 30.088}, "sites": [["Bi", "3a", 0, 0, 0], ["Bi", "3a", 0, 0, 0.1934], ["Te", "3a", 0, 0, 0.3917], ["Te", "3a", 0, 0, 0.5951], ["S", "3a", 0, 0, 0.8171]], "relaxed_in": "r²SCAN+rVV10", "starting_structure": "a calculated one from the Alexandria database"}, "ground_state": {"method": "r²SCAN+rVV10", "program": "dft", "energy_above_hull_meV_per_atom": 51, "magnetic_order": "none"}, "notes_on_the_results": {"notes": ["Spin–orbit coupling takes much of HSE06's gap, so this spectrum, which lacks it, may be far from the real one.", "Every transition is moved up by 0.22 eV, which makes the least direct gap 1.32 eV, as in HSE06. The band gap in HSE06 is 1.25 eV, and without phonons nothing is absorbed between the two.", "The transition across r²SCAN+rVV10's least direct gap, at Γ, is weak: its Kane energy 2|p|²/m is 0.38 eV, as a mean over polarisations (0.00 across c and 1.1 along c). The first transition at that point whose mean Kane energy is 1 eV or more lies 0.40 eV higher.", "The polarisations' onsets lie close together: their spread, from where one reaches 1 per μm to where all do, is 0.01 eV.", "Up to 8 eV, the mean ε₂, smoothed, has a peak of 44 at 2.4 eV.", "Light of 589 nm lies above the direct gap, so the index there is the real part of a complex one, which we haven't tested and which can change fast with the wavelength. The mean index doesn't rise from 656 nm to 486, where it is 6.53 and 5.12, so it has no Abbe number.", "Sunlight (AM1.5G) offers 37.8 mA/cm² above the band gap of 1.25 eV, of which a film 500 nm thick on a mirror, with no reflection at its front, absorbs 34.6 by direct transitions. With only the radiative loss of a perfect absorber with that gap, a film's efficiency would be 30.2%.", "Spin–orbit coupling, which is left out, narrows the least direct gap by 1.17 eV, and may move the onsets by as much. A solar cell's efficiency could be far from this one.", "Spin–orbit coupling may invert these bands, which would make this spectrum's edge false.", "The remaining notes are on the crystal's structure and ground state.", "The crystal lies 51 meV per atom above another structure of this formula, a measured one (COD 9012420) in space group R-3m."]}, "run_times": {"this_property": ["HSE06 single point with band energies (5 atoms, 100 k-points, bands at 8 k-points): 30 s on 16 vCPUs (AMD EPYC).", "r²SCAN+rVV10 single point with independent-particle optics, 2 runs (5 atoms, 121 k-points): 15 s (1 k-point for the optics, 9 empty bands) and 74 s (29 empty bands) on 4 vCPUs (AMD EPYC).", "Together these used 14 vCPU-minutes."]}}